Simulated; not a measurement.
{"formula": "BiMg2O2(PO4)", "space_group": "Cmcm", "property": "dielectric response", "method": {"name": "r²SCAN perturbation theory, at 0 K", "program": "dft", "known_error": "In our tests of r²SCAN on salts of Pb or Bi, without spin–orbit coupling, the static permittivity was typically 17% from the measured one and up to 68% (12 crystals), and no electronic permittivity under 10 was compared with a measurement."}, "notes": ["The indices and the reflectance, at normal incidence, hold well below the gap and above the vibrations, and the polarisability is by Clausius and Mossotti's relation. A single permittivity is a mean over directions, and the single index and the reflectance follow from the mean electronic permittivity. The principal indices are listed lowest first, and the birefringence is their spread.", "Tensors have x along a and y in the plane of a and b, and a Born tensor is that of the atom at its site's listed position, with a row for each direction of the field. An element's sites are numbered in the structure's order.", "The listed frequencies are harmonic, at Γ and transverse, with each degenerate set given once. Stability away from Γ wasn't calculated.", "The remaining notes are on the crystal's structure and ground state.", "With spin–orbit coupling a gap in r²SCAN is usually too narrow, so it needn't be nearer the real one than the gap without."], "structure": {"cell": {"a": 7.802, "b": 11.939, "c": 5.285}, "sites": [["Bi", "4c", 0, 0.0969, 0.25], ["Mg", "8g", 0.1954, 0.4037, 0.25], ["P", "4c", 0, 0.698, 0.25], ["O", "8e", 0.1712, 0, 0], ["O", "8f", 0, 0.3764, 0.5079], ["O", "8g", 0.1622, 0.7691, 0.25]], "relaxed_in": "r²SCAN", "starting_structure": "a calculated one from the Materials Project"}, "values": {"static_permittivity": 15.1, "electronic_permittivity": 3.3, "ionic_permittivity": 11.8, "refractive_index": 1.82, "principal_refractive_indices": [1.767, 1.78, 1.902], "birefringence": 0.135, "reflectance_below_the_gap": 0.084, "electronic_polarisability_Å3_per_formula_unit": 12.8, "static_permittivity_tensor": [[22.1, 0, 0], [0, 7.22, 0], [0, 0, 15.9]], "electronic_permittivity_tensor": [[3.12, 0, 0], [0, 3.17, 0], [0, 0, 3.62]], "born_charges_e": [{"site": "Bi", "mean": 3.42, "tensor": [[2.68, 0, 0], [0, 2.94, 0], [0, 0, 4.63]]}, {"site": "Mg", "mean": 2.18, "tensor": [[2.4, 0.31, 0], [0.27, 2.07, 0], [0, 0, 2.08]]}, {"site": "P", "mean": 3.37, "tensor": [[3.31, 0, 0], [0, 3.25, 0], [0, 0, 3.57]]}, {"site": "O1", "mean": -2.0, "tensor": [[-1.73, 0, 0], [0, -1.67, -0.34], [0, -1.14, -2.6]]}, {"site": "O2", "mean": -1.81, "tensor": [[-1.55, 0, 0], [0, -1.66, 0.51], [0, 0.57, -2.2]]}, {"site": "O3", "mean": -1.77, "tensor": [[-2.11, -0.36, 0], [-0.38, -1.83, 0], [0, 0, -1.38]]}], "infrared_active_frequencies_cm-1": [45, 75, 106, 125, 185, 256, 322, 323, 332, 389, 396, 401, 418, 453, 499, 545, 572, 624, 631, 959, 973, 1094, 1105], "permittivity_that_each_adds": [5.37, 2.06, 0.01, 0.36, 0.01, 0.0, 1.35, 0.39, 0.0, 0.03, 0.17, 0.56, 0.52, 0.25, 0.31, 0.0, 0.0, 0.0, 0.06, 0.14, 0.02, 0.07, 0.09], "other_optical_frequencies_cm-1": [42, 91, 105, 149, 151, 153, 181, 182, 202, 208, 264, 284, 317, 323, 354, 357, 361, 388, 394, 406, 409, 430, 474, 484, 487, 531, 558, 587, 599, 648, 983, 983, 1087, 1140], "highest_polar_longitudinal_frequency_cm-1": 1158}, "ground_state": {"method": "r²SCAN", "program": "dft", "energy_above_hull_meV_per_atom": 0, "magnetic_order": "none"}, "notes_on_the_results": {"notes": ["Of the 11.8 that the ions add to the mean permittivity, 5.37 comes from the vibration at 45 cm⁻¹ (kinetic energy 73% O, 15% Bi and 12% P), 2.06 from that at 75 cm⁻¹ (51% O, 32% Bi and 13% P) and 1.35 from that at 322 cm⁻¹ (92% O). The polar vibrations' mean frequency, weighted by what each adds and taken over inverse squares, is 62 cm⁻¹.", "The lowest optical vibration's kinetic energy is 67% O, 20% Bi and 11% Mg, and the highest one's 60% O and 40% P.", "The structure's symmetry forbids piezoelectricity.", "The remaining notes are on the crystal's structure and ground state.", "Without spin–orbit coupling, a wide gap in r²SCAN of an oxide of Bi is typically within about 10% of the measured edge of absorption."]}, "run_times": {"this_property": ["r²SCAN DFPT Γ-point phonons, permittivity and Born charges with their ground state (20 atoms, 48 k-points, further k-points of its own for the field's response): 66 s on 16 vCPUs (Intel Xeon)."]}}